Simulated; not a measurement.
{"formula": "PdCu4Au3", "space_group": "Pmma", "property": "relaxed structure and formation energy", "method": {"name": "r²SCAN", "program": "our DFT code", "known_error": "On alloys and other crystals with few anions or none in our tests, it missed measured formation enthalpies by 0.05 eV per atom and volumes by 1.5% on average. Its competing phases and elements may have used any of our builds. Put on one zero, their energies agreed within 0.13 meV per atom in nine of ten, but about one magnetic run in fifty ended in another state."}, "notes": ["A learned potential took the relaxation's first steps, and DFT finished it. No distortion of lower symmetry was looked for, except any that an order of spins or orbitals brings, so the crystal may be unstable against one.", "The values with spin–orbit coupling rest on a further run, with no atom moved. All the others leave it out. In our tests on six compounds, our DFT code and VASP differed by 0.01 eV per atom on average in the coupling's effect on the formation energy.", "The hull is built from a list of measured and predicted phases of these elements, in the same method. Most of those were relaxed by a learned potential and then loosely by DFT, which in a few left the potential's cell as it was.", "In our tests the cohesive energies of 22 transition metals missed by 0.4 eV per atom on average, and a compound carries its elements' errors in proportion.", "The states at the Fermi level are averaged over about 0.1 eV.", "A label such as Cu1 counts that element's sites, in the structure's order.", "The formation energy is relative to fcc Pd (ferromagnetic in r²SCAN, unlike the real metal; the moments lower that metal by about 10 meV per Pd atom), fcc Cu and fcc Au.", "Our list of phases has no other structure of this formula, so none was compared."], "values": {"formation_energy_eV_per_atom": -0.09, "energy_above_hull_meV_per_atom": 11, "cohesive_energy_eV_per_atom": 3.83, "band_gap_eV": 0.0, "states_at_fermi_level_per_eV_per_atom": 0.27, "unenhanced_sommerfeld_coefficient_mJ_per_K2_per_mol_of_atoms": 0.65, "density_g_per_cm3": 13.93, "volume_Å3_per_atom": 14.18, "magnetic_order": "none", "formation_energy_with_spin_orbit_eV_per_atom": -0.102, "band_gap_with_spin_orbit_eV": 0.0, "states_at_fermi_level_with_spin_orbit_per_eV_per_atom": 0.27, "dimensions_of_bonding": 3, "is_polar": false, "nearest_neighbours_Å": {"Cu–Au": 2.64, "Pd–Cu": 2.65}, "neighbours": {"Pd": "8 Cu (4 at 2.65 and 4 at 2.66 Å) and 4 Au (2 at 2.82 and 2 at 2.87 Å) [cuboctahedron]", "Cu1": "2 Pd at 2.65 Å, 6 Au (2 at 2.66 and 4 at 2.68 Å) and 4 Cu (1 at 2.77, 2 at 2.86 and 1 at 2.87 Å) [cuboctahedron]", "Cu2": "6 Au at 2.64 to 2.72 Å, 2 Pd at 2.66 Å and 4 Cu (1 at 2.76, 2 at 2.86 and 1 at 2.87 Å) [anticuboctahedron]", "Au1": "8 Cu (4 at 2.68 and 4 at 2.69 Å), 2 Pd at 2.82 Å and 2 Au at 2.89 Å [cuboctahedron]", "Au2": "8 Cu (2 at 2.64 and 6 at 2.66 Å), 2 Au at 2.82 Å and 2 Pd at 2.87 Å [anticuboctahedron]", "Au3": "8 Cu (2 at 2.64, 4 at 2.68 and 2 at 2.72 Å) and 4 Au (2 at 2.82 and 2 at 2.89 Å) [anticuboctahedron]"}, "lowest_mixture_of_other_formulas": [{"formula": "PdCu6Au5", "space_group": "Immm", "share_of_atoms": 0.5, "formation_energy_eV_per_atom": -0.088, "structure_is_from": "Alexandria"}, {"formula": "PdCu3Au2", "space_group": "P4/nmm", "share_of_atoms": 0.5, "formation_energy_eV_per_atom": -0.115, "structure_is_from": "our own calculations"}], "energy_above_that_mixture_meV_per_atom": 11}, "structure": {"cell": {"a": 8.894, "b": 5.634, "c": 4.528}, "sites": [["Pd", "2a", 0, 0, 0], ["Cu", "4h", 0, 0.2456, 0.5], ["Cu", "4k", 0.25, 0.2452, 0.1029], ["Au", "2b", 0, 0.5, 0], ["Au", "2e", 0.25, 0, 0.5998], ["Au", "2f", 0.25, 0.5, 0.5934]], "relaxed_in": "r²SCAN", "before_relaxation": {"source": "a calculated one from the Alexandria database", "space_group": "Pmma", "cell": {"a": 9.006, "b": 5.667, "c": 4.619}, "sites": [["Pd", "2a", 0, 0, 0], ["Cu", "4h", 0, 0.2449, 0.5], ["Cu", "4k", 0.25, 0.2445, 0.1197], ["Au", "2b", 0, 0.5, 0], ["Au", "2e", 0.25, 0, 0.6163], ["Au", "2f", 0.25, 0.5, 0.6079]]}}, "notes_on_the_results": {"notes": ["The relaxed crystal is itself among the listed phases, one from Alexandria.", "No lower state came from starting with parallel or opposed spins."]}, "run_times": {"relaxation_and_ground_state": ["The learned potential PET-MAD, first guess at the structure, which DFT may not use (16 atoms): 13 s on 4 vCPUs (Intel Xeon).", "Our DFT code, r²SCAN single point, 2 runs (16 atoms): 34 s (144 k-points, light settings) and 43 s (48 k-points, spin-polarised) on 4 vCPUs (Intel Xeon).", "Our DFT code, r²SCAN single point, 9 runs: from 10 s (16 atoms, 144 k-points, spin-polarised, light settings) to 25 s (32 atoms, 72 k-points, spin-polarised, light settings) on 16 vCPUs, summing to 2.4 min.", "Our DFT code, r²SCAN relaxation (16 atoms, 180 k-points, 5 steps): 10 s on 16 vCPUs (AMD EPYC).", "Our DFT code, r²SCAN single point with band energies (16 atoms, 180 k-points, bands at 205 k-points): 25 s on 16 vCPUs (AMD EPYC).", "Our DFT code, r²SCAN single point with density of states (16 atoms, 108 k-points, 864-point k-mesh for the density of states): 16 s on 16 vCPUs (AMD EPYC).", "Our DFT code, r²SCAN+SOC single point with density of states (16 atoms, 108 k-points, 864-point k-mesh for the density of states): 80 s on 16 vCPUs (AMD EPYC).", "Together these used 79 vCPU-minutes."]}}